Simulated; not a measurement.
{"formula": "Sc6Fe2Pd", "space_group": "Immm", "property": "magnetic ground state among collinear orders", "method": {"name": "r²SCAN", "program": "dft", "known_error": "On metals of V to Ni other than oxides and halides in our tests, it told rightly whether a magnet has a net moment or is an antiferromagnet in 82 of 96, made strong magnets' net moments 14% too large on average, and gave moments to 13 of 22 that have no magnetic order. Its competing phases and elements may have used any of our builds. Put on one zero, their energies agreed within 0.13 meV per atom in nine of ten, but about one magnetic run in fifty ended in another state."}, "notes": ["The moments are spins alone, and a site's is that within a sphere whose radius is about 0.4 of its atom's shortest bond.", "A label such as Sc1 counts that element's sites, in the structure's order.", "r²SCAN puts the magnetic metals Cr, Fe and Co too low in energy beside many of their compounds, so one that has been made can seem unstable, most of all where that element is among its competing phases.", "Plain r²SCAN's moments in the antiferromagnetic metals that we tested were about right where the measured ones are large, but 1 to 2 μB too high where those are about 2 μB or less. Plain r²SCAN also gives moments, small or large, to many metals that have no magnetic order."], "caution": "Some of these results are doubtful; see the notes after them.", "values": {"magnetic_order": "antiferromagnetic", "kind_of_order_is_decided_in_this_method": true, "net_moment_μB_per_formula_unit": 0.0, "site_moments_μB": {"Sc1": [0.13, -0.13], "Sc2": [0.31, -0.31], "Sc3": [0.08, -0.08], "Fe1": [2.12, -2.12], "Fe2": [1.99, -1.99], "Pd1": [0.04, -0.04], "Pd2": [0.05, -0.05]}, "list_of_orders": [{"order": "parallel spins", "energy_meV_per_magnetic_atom": 0}, {"order": "the ground state's order (spins opposed in none of the Fe2–Fe2 pairs at 2.19 Å, none of the Fe1–Fe2 pairs at 3.65 Å, all at 5.63 Å and none of the Fe1–Fe1 pairs at 6.30 Å)", "energy_meV_per_magnetic_atom": 3.3}, {"order": "spins opposed in none of the Fe2–Fe2 pairs at 2.19 Å, none of the Fe1–Fe2 pairs at 3.65 Å, half at 5.63 Å and all of the Fe1–Fe1 pairs at 6.30 Å", "energy_meV_per_magnetic_atom": 13.2}, {"order": "spins opposed in all of the Fe2–Fe2 pairs at 2.19 Å, none of the Fe1–Fe2 pairs at 3.65 Å, half at 5.63 Å and all of the Fe1–Fe1 pairs at 6.30 Å", "energy_meV_per_magnetic_atom": 68}]}, "structure": {"cell": {"a": 9.066, "b": 8.598, "c": 9.121}, "sites": [["Sc", "8l", 0, 0.3055, 0.251], ["Sc", "8m", 0.2012, 0, 0.1823], ["Sc", "8n", 0.2664, 0.3173, 0], ["Fe", "4g", 0, 0.1324, 0], ["Fe", "4i", 0, 0, 0.3842], ["Pd", "2b", 0, 0.5, 0.5], ["Pd", "2d", 0.5, 0, 0.5]], "relaxed_in": "r²SCAN", "starting_structure": "a calculated one from the Alexandria database"}, "ground_state": {"method": "r²SCAN", "program": "dft", "energy_above_hull_meV_per_atom": 84}, "notes_on_the_results": {"notes": ["By their coarse meshes of k-points, the list's energies can be several meV off.", "Spins are parallel out to 3.69 Å, and opposed in all of the Fe1–Fe2 pairs at 5.63 Å and in none at 5.73 Å. The spins form alternating (100) layers, 4.5 Å apart.", "This is the lowest state found from 25 collinear starts. The list's distances and energies, per Fe, are from rougher runs with fewer k-points, on the structure relaxed from parallel spins. With the two compared states relaxed and with the full k-points, this state lies 7.2 meV per Fe below parallel spins. The list leaves out further states, from +65 up.", "This order ends lower than in the list, after a relaxation that shifts atoms by up to 0.05 Å."]}}